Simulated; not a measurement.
{"formula": "Fr2ZnF6", "space_group": "Fm-3m", "property": "electric field gradients and quadrupole couplings", "method": {"name": "r²SCAN", "program": "dft", "known_error": "In our tests on 74 crystals, none a known magnet or with a U, 83 quadrupole couplings lay typically 10% from the measured ones, but small ones can be far off, and in four salts with nearly degenerate d orbitals Fe's Mössbauer splittings were mostly 1.6 to 3 times too large."}, "notes": ["The gradients are for atoms at rest. Vzz is the tensor's principal value of largest size.", "We haven't compared a gradient at Fr with measurement, so the known error doesn't cover it.", "The gradients are those of the magnetic state, whose order, uneven filling of the orbitals or slight distortion can give a site a gradient or an asymmetry that the structure's symmetry forbids. Where it makes a site's atoms differ, the largest is given.", "The values leave out spin–orbit coupling.", "The remaining notes are on the crystal's structure and ground state.", "Nearly all the compounds of Fr from which the hull is built are copies of like elements' compounds, so a missing competing phase is likelier than usual.", "With spin–orbit coupling a gap in r²SCAN is usually too narrow, so it needn't be nearer the real one than the gap without.", "r²SCAN can choose the wrong magnetic order, or give one to a crystal that really has none."], "caution": "The crystal's structure or ground state is in some doubt; see the notes after the results.", "structure": {"cell": {"a": 9.167}, "sites": [["Fr", "8c", 0.25, 0.25, 0.25], ["Zn", "4a", 0, 0, 0], ["F", "24e", 0.2047, 0, 0]], "relaxed_in": "r²SCAN", "starting_structure": "a guess, made by putting other elements into another crystal's structure, with its cell estimated from like compounds, by learned potentials and a fit to DFT's volumes"}, "values": {"sites": {"Fr": {"Vzz_1e21_V_per_m2": 0.006, "asymmetry": 0.0}, "Zn": {"Vzz_1e21_V_per_m2": 0.0}, "F": {"Vzz_1e21_V_per_m2": 20.9, "asymmetry": 0.0, "Vzz_axis": "along ⟨100⟩ (towards a neighbouring Zn)"}}}, "ground_state": {"method": "r²SCAN", "program": "dft", "energy_above_hull_meV_per_atom": 0, "magnetic_order": "antiferromagnetic", "kind_of_order_is_decided_in_this_method": false}, "notes_on_the_results": {"notes": ["Among the atoms of F, Vzz lies along 3 different directions.", "By Löwdin's projections, F's p orbital along the axis of Vzz holds 1.66 electrons, and the two across it 1.98 each on average. These counts move charge from anions to cations, so they compare only between sites with like neighbours, and to about 0.03 electron. In our tests such counts followed large changes of a gradient, but not always those of about 10%.", "The remaining notes are on the crystal's structure and ground state.", "The magnetic order is undecided, since the lowest states are too close to rank with confidence.", "The gap depends on the order: in r²SCAN and on the same k-points, another state, with a net moment of 2.0 μB per formula unit, has a gap that is 0.09 eV narrower.", "At its size, the gap in r²SCAN is typically 20 to 40% too narrow, by our tests, and can be under half the real one."]}, "run_times": {"this_property": ["r²SCAN single point with electric field gradients (18 atoms, 108 k-points, spin-polarised): 19 s on 16 vCPUs (Intel Xeon).", "r²SCAN single point (18 atoms, 108 k-points, spin-polarised): 34 s on 16 vCPUs (Intel Xeon).", "Together these used 14 vCPU-minutes."]}}